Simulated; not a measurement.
{"formula": "MgAuAl2", "space_group": "Cmcm", "property": "plasma frequency and Fermi velocity", "method": {"name": "r²SCAN", "program": "The DFT code and BoltzTraP2 26.3.1", "known_error": "In our tests on 28 metals, its plasma frequencies missed the measured ones by 13% in the median and were mostly too high, most of all in the magnets Fe and FeSn, at 1.7 and 2.6 times the measured."}, "notes": ["BoltzTraP2 interpolated the bands from 672 irreducible k-points. The sums over the Fermi surface are at 300 K, without spin–orbit coupling. The plasma frequency is Drude's, unscreened. All electrons are taken to have one mean free path λ, which isn't calculated. Correlations that make electrons heavier are left out."], "structure": {"cell": {"a": 4.11, "b": 9.387, "c": 7.439}, "sites": [["Mg", "4c", 0, 0.0698, 0.25], ["Au", "4c", 0, 0.7832, 0.25], ["Al", "8f", 0, 0.36, 0.0514]], "relaxed_in": "r²SCAN", "starting_structure": "a calculated one from the Alexandria database"}, "values": {"plasma_frequency_eV": 6.0, "rms_fermi_velocity_1e5_m_per_s": 8.97, "resistivity_times_mean_free_path_1e-16_ohm_m2": 13.5, "lowest_plasma_frequency_eV": 4.71, "highest_plasma_frequency_eV": 6.91, "resistivity_times_mean_free_path_along_best_axis_1e-16_ohm_m2": 11.0, "resistivity_times_mean_free_path_along_worst_axis_1e-16_ohm_m2": 18.6}, "ground_state": {"method": "r²SCAN", "program": "dft", "energy_above_hull_meV_per_atom": 0, "magnetic_order": "none"}, "notes_on_the_results": {"notes": ["The plasma frequency is 6.91 eV along c, 6.18 along a and 4.71 along b, with a root mean square of 6.00. On their own k-mesh, these sums have 0.31 states per eV and atom at the Fermi level.", "The resistivity times λ is 11.0 × 10⁻¹⁶ Ω m² along c, 12.9 along a and 18.6 along b, with a harmonic mean of 13.5."]}, "run_times": {"this_property": ["r²SCAN single point with band energies (8 atoms, 400 k-points, bands at 102 k-points): 14 s on 4 vCPUs (AMD EPYC).", "r²SCAN single point with band energies, 4 runs (8 atoms, 400 k-points): from 10 s (bands at 320 k-points) to 15 s (bands at 672 k-points) on 16 vCPUs (AMD EPYC), summing to 52 s.", "BoltzTraP2, band interpolation and Boltzmann transport, 3 runs (8 atoms, 4 bands): from 8 s (102 irreducible k-points) to 12 s (672 irreducible k-points) on 4 vCPUs (AMD EPYC), summing to 29 s.", "Together these used 17 vCPU-minutes."]}}